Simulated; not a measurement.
{"formula": "LuOCl", "space_group": "R-3m", "property": "refractive index and optical absorption", "method": {"name": "r²SCAN+rVV10 by independent particles, moved to HSE06's gap, without excitons, local fields, phonons or spin–orbit coupling", "program": "dft", "known_error": "In our tests on 54 crystals with direct gaps over 1.2 eV, it missed the refractive index measured below the gap by 3% on average, while Abbe numbers were about a quarter too high, and absorption near the edge was often only half the measured."}, "notes": ["Local fields would lower the index and the absorption most for light polarised perpendicular to its layers. In our tests on four layered semiconductors, that index less the one within the layers was 0.2 to 0.6 too high, so a large birefringence may be half the real one, and a small one many times too small or of the wrong sign.", "r²SCAN puts lutetium's filled 4f level too high, so it may form the valence top here or mix into it, where a real crystal's doesn't.", "The onsets share the error of HSE06's gap. In our tests on 19 crystals other than halides to which it gave over 6 eV, HSE06 missed the measured gap, mostly an edge of absorption, by 0.65 eV on average, and was usually too narrow.", "The remaining notes are on the crystal's structure and ground state.", "The gap in r²SCAN+rVV10 is typically 20 to 30% too narrow, by our tests."], "caution": "Some of these results are doubtful; see the notes after them.", "structure": {"cell": {"a": 3.685, "c": 27.727}, "sites": [["Lu", "6c", 0, 0, 0.2172], ["O", "6c", 0, 0, 0.1366], ["Cl", "6c", 0, 0, 0.3877]], "relaxed_in": "r²SCAN+rVV10", "starting_structure": "a calculated one from the Alexandria database"}, "values": {"refractive_index_at_long_wavelengths": 1.89, "electronic_permittivity": 3.57, "refractive_index_at_589_nm": 1.91, "refractive_index_at_589_nm_by_polarisation": {"across c": 1.92, "along c": 1.9}, "birefringence_at_long_wavelengths": 0.026, "birefringence_at_589_nm": 0.028, "abbe_number": 50, "onset_of_direct_absorption_at_1_per_μm_eV": 6.47, "onset_above_band_gap_eV": 0.4, "onset_of_direct_absorption_at_10_per_μm_eV": 6.87, "direct_absorption_at_589_nm_per_μm": 0, "efficiency_of_an_ideal_solar_cell_0.5_μm_thick_by_direct_absorption_percent": 0.0}, "ground_state": {"method": "r²SCAN+rVV10", "program": "dft", "energy_above_hull_meV_per_atom": 0, "magnetic_order": "none"}, "notes_on_the_results": {"notes": ["Every transition is moved up by 1.04 eV, which makes the least direct gap 6.35 eV, as in HSE06. The band gap in HSE06 is 6.07 eV, and without phonons nothing is absorbed between the two.", "The transition across r²SCAN+rVV10's least direct gap, at Γ, is allowed: its Kane energy 2|p|²/m is 1.44 eV, as a mean over polarisations (0.00 across c and 4.3 along c).", "Some polarisation reaches 1 per μm at 6.37 eV, and at 6.71 eV all of them do, a spread of 0.34 eV. By axis, it is first reached at 6.71 eV across c and 6.37 eV along c.", "Up to 13 eV, the mean ε₂, smoothed by 0.1 eV, has peaks of 4.7 at 8.4 eV, 6.3 at 9.4 eV, 7.1 at 10.6 eV and 7.7 at 11.3 eV.", "Spin–orbit coupling, which is left out, narrows the band gap by 0.05 eV, and may move the onsets by as much.", "The remaining notes are on the crystal's structure and ground state.", "Learned potentials relaxed some other structures of this formula and put them higher, and DFT didn't calculate them, so one may still be lower."]}, "run_times": {"this_property": ["HSE06 single point with band energies (6 atoms, 50 k-points, bands at 2 k-points): 10 s on 16 vCPUs (AMD EPYC).", "r²SCAN+rVV10 single point with independent-particle optics (6 atoms, 169 k-points, 71 bands, k·p interpolation between the k-points): 24 s on 4 vCPUs (AMD EPYC).", "r²SCAN+rVV10 single point with independent-particle optics (6 atoms, 169 k-points, 1 k-point for the optics, 24 empty bands): 11 s on 4 vCPUs (AMD EPYC).", "Together these used 5.0 vCPU-minutes."]}}